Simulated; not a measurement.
{"formula": "Ag2ZnSiSe4", "space_group": "I-4", "property": "surface energy and band edges", "of": {"face": "(1 1 2)", "terminations": ["Se, with 2 Se at 0.19 Å beneath it as cut", "Se, with Ag2ZnSi at 2.28 Å beneath it as cut"]}, "method": {"name": "r²SCAN on a slab", "program": "dft"}, "notes": ["The cut parts a slightly buckled plane of atoms, and a face that ends in the whole plane can have very different values.", "The cut breaks 6.9 Ag–Se (2.64 to 2.69 Å) and 3.4 Zn–Se (2.45 Å) bonds per nm², for the two new faces together.", "The slab's two sides differ, so its energy and stress are their means, and any pair of numbers is in the order of the terminations.", "The slab is bare and stoichiometric. A learned potential (PET-OMat) chose its cut and starting positions, from which r²SCAN relaxed it, with its middle held.", "The remaining notes are on the crystal's structure and ground state.", "r²SCAN puts Cu's and Ag's filled d levels too high, so such a compound's gap is typically 0.6 to 1.1 eV too narrow, and can close."], "caution": "Some of these results are doubtful; see the notes after them.", "structure": {"cell": {"a": 5.981, "c": 10.79}, "sites": [["Ag", "2a", 0, 0, 0], ["Ag", "2c", 0, 0.5, 0.25], ["Zn", "2b", 0, 0, 0.5], ["Si", "2d", 0, 0.5, 0.75], ["Se", "8g", 0.2096, 0.2645, 0.6295]], "relaxed_in": "r²SCAN", "starting_structure": "a calculated one, made by putting other elements into a structure from the Materials Project or the Crystallography Open Database and relaxing it with the learned potential PET-OMat", "slab": {"atoms": 48, "thickness_A": 20.0, "surface_cell": {"a": 6.85, "b": 8.46, "gamma": 90.0}}}, "values": {"mean_surface_energy_J_per_m2": null, "ionisation_energy_eV": null, "electron_affinity_eV": null}, "ground_state": {"method": "r²SCAN", "program": "dft", "energy_above_hull_meV_per_atom": 6, "magnetic_order": "none"}, "notes_on_the_results": {"notes": ["More than 3.5 Å below the face, neighbouring atoms move 0.6 Å against each other as the slab relaxes, so it may no longer be a piece of this crystal. So its figures are unreliable, and none is given as a value."], "on_the_method": {"known_error": "None applies, since it gives no value."}}, "run_times": {"this_property": ["The learned potential PET-OMat, first guess at the structure, which DFT may not use (8 atoms): 14 s on 4 vCPUs (AMD EPYC).", "The learned potential PET-OMat, screening and relaxations of candidate slabs, 5 runs (at most 128 atoms): from 61 s (1 face) to 5.6 min (14 faces) on 16 vCPUs, summing to 10 min.", "r²SCAN single point, 27 runs: from 24 s (48 atoms, 4 k-points, cell with vacuum) to 8.4 min (96 atoms, 28 k-points, cell with vacuum) on 16 vCPUs (AMD EPYC), summing to 48 min.", "r²SCAN single point, 9 runs: from 11 s (8 atoms, 54 k-points) to 34 s (16 atoms, 48 k-points) on 4 vCPUs (AMD EPYC), summing to 3.0 min.", "r²SCAN relaxation in a fixed cell, 4 runs (cell with vacuum): from 41 s (32 atoms, 6 k-points, 7 steps) to 97 s (80 atoms, 4 k-points, 6 steps) on 16 vCPUs (AMD EPYC), summing to 4.9 min.", "r²SCAN single point with band energies, 2 runs (cell with vacuum): 1.9 min (48 atoms, 9 k-points, bands at 20 k-points) and 3.2 min (80 atoms, 6 k-points, bands at 14 k-points) on 16 vCPUs (AMD EPYC).", "r²SCAN single point with band energies, 2 runs (8 atoms, bands at 1 k-point): 7 s (32 k-points) and 10 s (75 k-points) on 4 vCPUs (AMD EPYC).", "HSE06 single point with band energies (8 atoms, 75 k-points, bands at 2 k-points): 37 s on 16 vCPUs (AMD EPYC).", "HSE06 single point (48 atoms, 4 k-points, cell with vacuum): 64 min on 16 vCPUs (AMD EPYC).", "Together these used 36 vCPU-hours.", "These runs were for 9 cuts of its faces together."]}}